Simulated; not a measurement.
{"series": "Core levels of the products of the adsorption of the hydrogen halides on hydroxylated MgO(111), with 13.1 bridging OH per nm²", "what_changes": "the halogen", "about": "These values are gathered from the members' own records, and the series may have further members that aren't given here. A pair of members is compared in the methods that have both. The methods disagree on it if two put it in opposite orders, each by more than any stated margin, and it's otherwise too close to tell if one is within that margin. Signs are counted likewise. A percentage is null where the mean size is within the margin. Agreement between methods doesn't show that they're right.", "quantities": [{"quantity": "shift of the named atom's line from the free molecule's, in eV", "methods_and_checks": ["Plane-wave PAW DFT in VASP 6.6.1, as the difference of total energies with and without a core hole, corrected on a surface for the hole's periodic images. Each functional takes the same structure, which r²SCAN+rVV10 in our DFT code relaxed, mostly from a learned potential's proposal. Each element's binding energies are tied to one measured line, so the functionals' agreement on their size shows little, and it's their changes between members that test them. The runs have a frozen core, and on our test molecules r²SCAN's 2p shifts of Al, Si, P and S were on average 6 to 7% larger than all-electron PySCF's, by up to 0.6 eV, and some metals' were off by as large a share or more. A small shift whose initial- and final-state parts nearly cancel can be off by a larger one. A member with unlike atoms of an element gives the sort that its note names. Unless the quantity names an element, that atom can be of another element from one member to the next, as the one that binds comes first. Outside metals each face has its own zero, its vacuum level, so a change of binding energy between faces includes that of their potentials, and spectra wouldn't show it as it stands. Members can differ in their site and coverage, and their own records have the known errors."], "members": [{"member": "HF", "note": "1s of F, bonded to 3 Mg of the surface; counted from free HF's F bonded to H; its sort is unchecked against measurements", "r²SCAN": -6.1, "HSE06": -6.3, "PBEsol": -6.14}, {"member": "HCl", "note": "2p3/2 of Cl (which has no bond to the surface); counted from free HCl's Cl bonded to H; its sort is unchecked against measurements", "r²SCAN": -6.94, "HSE06": -7.04, "PBEsol": -6.82}, {"member": "HBr", "note": "3d5/2 of Br (which has no bond to the surface); counted from free HBr's Br bonded to H; its sort is unchecked against measurements", "r²SCAN": -6.59, "HSE06": -6.67, "PBEsol": -6.46}], "agreement": {"margin": 0.1, "all methods": {"on_each_member's_sign": {"agree": 3, "disagree": 0}, "on_each_pair's_order": {"agree": 3, "disagree": 0}}, "HSE06 against r²SCAN": {"on_each_member's_sign": {"agree": 3, "disagree": 0}, "on_each_pair's_order": {"agree": 3, "disagree": 0}, "mean_difference": -0.127, "mean_absolute_difference_as_percent_of_the_mean_size": 1.9, "mean_absolute_difference_in_changes_between_members_as_percent_of_their_mean_size": 14.3}, "PBEsol against r²SCAN": {"on_each_member's_sign": {"agree": 3, "disagree": 0}, "on_each_pair's_order": {"agree": 3, "disagree": 0}, "mean_difference": 0.07, "mean_absolute_difference_as_percent_of_the_mean_size": 1.5, "mean_absolute_difference_in_changes_between_members_as_percent_of_their_mean_size": 20.2}}}, {"quantity": "shift from the substrate's own line, of a surface atom that the species has changed, in eV", "methods_and_checks": ["Plane-wave PAW DFT in VASP 6.6.1, as the difference of total energies with and without a core hole, corrected on a surface for the hole's periodic images. Each functional takes the same structure, which r²SCAN+rVV10 in our DFT code relaxed, mostly from a learned potential's proposal. Each element's binding energies are tied to one measured line, so the functionals' agreement on their size shows little, and it's their changes between members that test them. The runs have a frozen core, and on our test molecules r²SCAN's 2p shifts of Al, Si, P and S were on average 6 to 7% larger than all-electron PySCF's, by up to 0.6 eV, and some metals' were off by as large a share or more. A small shift whose initial- and final-state parts nearly cancel can be off by a larger one. A member with unlike atoms of an element gives the sort that its note names. Unless the quantity names an element, that atom can be of another element from one member to the next, as the one that binds comes first. Outside metals each face has its own zero, its vacuum level, so a change of binding energy between faces includes that of their potentials, and spectra wouldn't show it as it stands. Members can differ in their site and coverage, and their own records have the known errors."], "members": [{"member": "HF", "note": "2p3/2 of surface Mg bonded to 5 O, and to F of the species; its sort is unchecked against measurements", "r²SCAN": 0.3, "HSE06": 0.31, "PBEsol": 0.29}, {"member": "HCl", "note": "1s of surface O bonded to 2 H and 3 Mg; its sort is unchecked against measurements", "r²SCAN": 3.84, "HSE06": 3.88, "PBEsol": 3.58}, {"member": "HBr", "note": "1s of surface O bonded to 2 H and 3 Mg; its sort is unchecked against measurements", "r²SCAN": 3.93, "HSE06": 3.97, "PBEsol": 3.66}], "agreement": {"margin": 0.1, "all methods": {"on_each_member's_sign": {"agree": 3, "disagree": 0}, "on_each_pair's_order": {"agree": 2, "disagree": 0, "too_close_to_tell": 1}}, "HSE06 against r²SCAN": {"on_each_member's_sign": {"agree": 3, "disagree": 0}, "on_each_pair's_order": {"agree": 2, "disagree": 0, "too_close_to_tell": 1}, "mean_difference": 0.03, "mean_absolute_difference_as_percent_of_the_mean_size": 1.1, "mean_absolute_difference_in_changes_between_members_as_percent_of_their_mean_size": 0.8}, "PBEsol against r²SCAN": {"on_each_member's_sign": {"agree": 3, "disagree": 0}, "on_each_pair's_order": {"agree": 2, "disagree": 0, "too_close_to_tell": 1}, "mean_difference": -0.18, "mean_absolute_difference_as_percent_of_the_mean_size": 6.7, "mean_absolute_difference_in_changes_between_members_as_percent_of_their_mean_size": 7.2}}}]}